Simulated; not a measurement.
{"subject": "Diffusion of one Pt adatom on fcc Co(100)", "series": ["Adatoms on fcc Co(100), in which the adatom changes", "Pt adatoms on metals' fcc (100) faces, in which the substrate's metal changes"], "substrate": "The cell has Co₈₀ and one adatom, in 10.06 × 10.06 Å at 90°, and is 22.8 Å high. It was cut from the fcc crystal (a = 3.557 Å in RPBE), with close-packed rows along x, and its lowest 32 atoms are held. In RPBE the slab's moments of over 0.3 μB are all parallel. The clean slab was relaxed in each semilocal method, also from one random shake, which found nothing lower by over 0.02 eV. No other reconstruction was tried, whatever the real face does.", "method": {"RPBE": "Plane-wave PAW in the DFT code, with a cutoff of 420 eV (the middle of a smooth one), 3 × 3 k-points centred on Γ, Gaussian smearing of 0.15 eV extrapolated to zero, and a dipole correction. Spin is collinear, with a free moment. Each site and saddle is converged to 0.03 eV/Å on DFT's own forces, and each saddle's DFT curvature along its path is negative or nearly zero, unless a doubt says otherwise. Forces had an SCF tolerance of 1e-6 eV an atom, which is looser than the default. Each energy had the default, and the program's search for lower electronic states. In a magnetic slab that search keeps the order of the slab's moments.", "r²SCAN+rVV10": "Converged in the same way at its own lattice constant (-1.5%), with a cutoff of 570 eV. Its points began at RPBE's, and it had no search of its own for other sites or paths.", "search": "The learned potential PET-OMat-S v1.0.0, corrected to this case's 70 RPBE points, proposed the structures. From 5 unlike places it found 1 site and traced 1 path between sites, and 1 exchange with one surface atom, of which DFT followed the lowest if it came within about 0.6 eV of the hops. Every energy here is DFT's, but which sites a saddle joins, and the stability of each point in other directions, rest on that corrected potential.", "left_out": "The energies have no zero-point or thermal part, and no spin–orbit coupling. The cell is neutral, and the surface has no defects but those named."}, "known_errors": ["Against 87 measured barriers on flat faces, mostly of metals, r²SCAN+rVV10's median error is 26% (0.08 eV), more often too high than too low, which misses our mark of 20%. Between cases that share an adatom or a substrate and differ by over 0.1 eV, it has the right order in 169 of 186 pairs, with a mean error of 47% of the mean difference. The measurements have errors too, and those of different laboratories sometimes differ severalfold. On the 67 that all three have, the median errors are 25% in r²SCAN+rVV10, 26% in PBEsol and 19% in RPBE.", "Against 26 measured adsorption energies of metal atoms, nearly all on metals, r²SCAN+rVV10's median error is 26% (0.53 eV; always guessing the measured median gives 15%), and it binds too strongly in 21. That misses our mark of 10%.", "A harder search from other starts, begun on another potential, was made for 24 random cases of this sort. It changed none of 31 barriers by over 0.03 eV, and 2 more had a value in only one of the searches. Rearranged structures are only met by chance, and it met one over 0.1 eV below the usual search's lowest in 1 of those cases. In one its lowest site was 1.6 eV (20%) higher.", "In 15 random cases on flat metals, two more layers with a finer k-mesh and more vacuum changed barriers by a mean of 0.01 eV (2% of their mean size) and at most 0.03 eV, and adsorption energies by a mean of 0.04 eV (1% or less of their mean size) and at most 0.14 eV. In 1 case the larger cell gave no barrier. In one more the two cells' lowest sites were unlike structures, 2.8 eV apart.", "In 11 random cases on flat metals, a wider cell changed barriers by a mean of 0.01 eV (3% of their mean size) and at most 0.07 eV, and adsorption energies by a mean of 0.04 eV (1% of their mean size) and at most 0.11 eV. In one more the two cells' lowest sites were unlike structures, 1.1 eV apart."], "meanings": "An adsorption energy is from the clean slab and the free atom, and is negative where the atom binds. A barrier for hopping is the highest saddle on the lowest route that was found from the adatom's lowest site to a copy of it, less that site's energy. A structure counts as rearranged, and not as a site, if an atom of the slab has left its place, or if the adatom lies over 2 Å below where it would touch the slab from above (by covalent radii). In an exchange the adatom takes a surface atom's place, and that atom becomes the adatom. Its barrier also counts from the lowest site.", "energies_eV": {"barrier for hopping, in the easiest direction": {"RPBE": 0.724, "r²SCAN+rVV10": 0.809}, "barrier for exchange with a surface atom": {"RPBE": 1.085, "r²SCAN+rVV10": 1.388}, "adsorption energy": {"RPBE": -4.894, "r²SCAN+rVV10": -5.678}}, "rates_per_second": {"about": "At 25, 100, 250 and 400 °C, for crossing one copy of that saddle from the site that its barrier counts from, by transition-state theory with no tunnelling or recrossing. Every method takes RPBE's prefactors, which treat the adatom alone, on a held slab, as a quantum harmonic oscillator. The prefactors haven't been checked against measurements, and an error of 0.1 eV in a barrier changes a rate 49-fold at 25 °C and 5.6-fold at 400 °C.", "hopping, in the easiest direction": {"prefactor": "1.9e12, 1.9e12, 1.9e12, 1.9e12 (from vibrations of 2.2, 2.2 and 3.7 THz at the site, and 2.2 and 4.1 THz across the saddle)", "RPBE": "1.1e0, 3.2e2, 2.1e5, 7.4e6", "r²SCAN+rVV10": "4.1e-2, 2.3e1, 3.1e4, 1.7e6"}, "exchange with a surface atom": {"prefactor": "1.9e12, 1.9e12, 1.9e12, 1.9e12 (assumed to be that for hopping in the easiest direction, so these rates may be tenfold off or more)", "RPBE": "8.9e-7, 4.3e-3, 6.8e1, 1.5e4", "r²SCAN+rVV10": "6.7e-12, 3.5e-7, 8.2e-2, 7.9e1"}}, "routes_in_RPBE": {"barrier for hopping, in the easiest direction": "Routes of this height span the whole plane. On the corrected potential one of them has 1 move, of 2.5 Å, and advances by (0.0, -2.5) Å.", "barrier for exchange with a surface atom": "On the corrected potential the Co atom that is pushed out ends 3.8 Å from where the adatom was."}, "sites_and_saddles_in_RPBE": {"lowest site": {"place": "a fourfold hollow", "nearest_neighbours_A": "4 Co at 2.50", "height_over_the_clean_slab's_outermost_atom_A": 1.78, "most_displaced_atom_of_the_slab": "Co, by 0.07 Å", "adatom's_Bader_charge_e": -0.59, "adatom's_Hirshfeld_moment_muB_along_the_top_layer's": 0.57, "change_in_the_work_function_eV": -0.02, "atoms_around_the_adatom_A": "Pt 0.00 0.00 0.00; Co 1.29 -1.29 -1.72; Co 1.29 1.29 -1.72; Co -1.29 -1.29 -1.72; Co -1.29 1.29 -1.72; Co 0.00 0.00 -3.46"}, "saddle of the hop": {"energy_over_the_lowest_site_eV": 0.724, "place": "a bridge", "nearest_neighbours_A": "2 Co at 2.37", "height_over_the_clean_slab's_outermost_atom_A": 1.92, "most_displaced_atom_of_the_slab": "Co, by 0.08 Å", "adatom's_Bader_charge_e": -0.53, "adatom's_Hirshfeld_moment_muB_along_the_top_layer's": 0.55, "change_in_the_work_function_eV": 0.02, "adatom's_rough_share_of_the_motion_along_the_path": 0.87, "atoms_around_the_adatom_A": "Pt 0.00 0.00 0.00; Co 1.33 0.00 -1.96; Co -1.33 0.00 -1.96; Co 1.25 -2.50 -1.88; Co 1.25 2.50 -1.88; Co -1.25 -2.50 -1.88; Co -1.25 2.50 -1.88; Co 0.00 -1.27 -3.63; Co 0.00 1.27 -3.64"}, "saddle of the exchange": {"energy_over_the_lowest_site_eV": 1.085, "nearest_neighbours_A": "2 Co at 2.40, 1 Co at 2.42, 1 Co at 2.69, 1 Co at 2.76", "height_over_the_clean_slab's_outermost_atom_A": 1.14, "most_displaced_atom_of_the_slab": "Co, by 1.63 Å, with its neighbours 2 Co at 2.24, 1 Co at 2.40, 1 Pt at 2.42, 1 Co at 2.57 Å", "adatom's_Bader_charge_e": -0.66, "adatom's_Hirshfeld_moment_muB_along_the_top_layer's": 0.44, "change_in_the_work_function_eV": 0.22, "adatom's_rough_share_of_the_motion_along_the_path": 0.47, "atoms_around_the_adatom_A": "Pt 0.00 0.00 0.00; Co 1.91 -0.93 -1.12; Co -0.93 1.91 -1.12; Co -1.71 -1.71 -0.19; Co 1.74 1.74 -1.08; Co 0.40 0.41 -2.70; Co 0.54 -2.07 -2.85; Co -2.08 0.54 -2.85; Co -0.61 -3.42 -1.14; Co -3.42 -0.61 -1.14; Co -1.95 -1.95 -2.74; Co 1.80 -3.35 -1.17; Co -3.35 1.80 -1.17; Co 2.96 0.48 -2.85; Co 0.48 2.97 -2.85"}, "end of the exchange": {"nearest_neighbours_A": "1 Co at 2.48, 2 Co at 2.55, 1 Co at 2.62, 2 Co at 2.65, 2 Co at 2.66, 1 Co at 2.68", "height_over_the_clean_slab's_outermost_atom_A": 0.26, "most_displaced_atom_of_the_slab": "Co, by 2.55 Å, with its neighbours 1 Co at 2.28, 2 Co at 2.39, 1 Pt at 2.48 Å", "place": "in the place of the atom that it pushed out", "adatom's_Bader_charge_e": -0.75, "adatom's_Hirshfeld_moment_muB_along_the_top_layer's": 0.34, "change_in_the_work_function_eV": -0.16, "atoms_around_the_adatom_A": "Pt 0.00 0.00 0.00; Co -1.47 1.47 1.34; Co 2.54 0.08 -0.26; Co -0.08 -2.54 -0.26; Co 1.21 -1.21 -1.98; Co 1.20 1.32 -1.96; Co -1.32 -1.20 -1.96; Co -2.65 0.07 -0.20; Co -0.08 2.65 -0.20; Co -1.32 1.32 -1.93; Co 2.44 -2.44 -0.26; Co 2.42 2.59 -0.26; Co -2.59 -2.42 -0.26; Co -2.64 2.64 -0.24; Co -0.06 0.06 -3.76"}}, "clean_surface": {"work_function_eV": {"RPBE": 4.36, "r²SCAN+rVV10": 4.43}, "top_layer's_d_band_centre_from_the_Fermi_level_eV": {"RPBE": {"Co": -1.45}}, "largest_Hirshfeld_moment_of_an_atom_muB": {"RPBE": 1.9, "r²SCAN+rVV10": 1.97}}, "free_atom": {"moment_muB": {"RPBE": 2.0, "r²SCAN+rVV10": 2.0}}, "run_times": ["r²SCAN+rVV10 relaxation of a bulk metal in the DFT code (1 atoms): 13 s on 8 vCPUs (AMD EPYC).", "r²SCAN+rVV10 relaxation of a clean slab (80 atoms): 447 s on 16 vCPUs (AMD EPYC).", "RPBE relaxation of a bulk metal in the DFT code (1 atoms): 6 s on 8 vCPUs (AMD EPYC).", "RPBE relaxation of a clean slab, 2 runs (80 atoms): 51 to 376 s each on 16 vCPUs (AMD EPYC, Intel Xeon).", "search for sites and paths on the learned potential PET-OMat-S v1.0.0 (81 atoms): 201 s on 8 vCPUs (AMD EPYC).", "RPBE single points that steer the search in the DFT code, 6 runs (81 atoms): 13 to 27 s each on one H100.", "search for sites and paths on the learned potential PET-OMat-S v1.0.0, corrected to the DFT points so far, 8 runs (81 atoms): 157 to 314 s each on 8 vCPUs (AMD EPYC, Intel Xeon).", "RPBE points that settle a minimum, and its search for lower states, in the DFT code, 3 runs (81 atoms): 43 to 110 s each on one H100.", "RPBE points that settle a saddle, and its search for lower states, in the DFT code, 8 runs (81 atoms): 41 to 103 s each on one H100.", "RPBE single point of a clean slab, with the search for lower states, in the DFT code (80 atoms): 361 s on 16 vCPUs (AMD EPYC).", "RPBE states of a free atom in the DFT code (1 atoms): 24 s on 8 vCPUs (AMD EPYC).", "RPBE single points for the adatom's vibrations in the DFT code, 2 runs (81 atoms): 32 to 45 s each on one H100.", "r²SCAN+rVV10 single point of a clean slab, with the search for lower states, in the DFT code (80 atoms): 1,002 s on 16 vCPUs (Intel Xeon).", "r²SCAN+rVV10 states of a free atom in the DFT code (1 atoms): 323 s on 8 vCPUs (AMD EPYC).", "r²SCAN+rVV10 points that settle a minimum, and its search for lower states, in the DFT code (81 atoms): 71 s on one H100.", "r²SCAN+rVV10 points that settle a saddle, and its search for lower states, in the DFT code, 2 runs (81 atoms): 79 to 97 s each on one H100."]}